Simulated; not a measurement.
{"formula": "Ti5Pd4In", "space_group": "Pmmm", "property": "plasma frequency and Fermi velocity", "method": {"name": "r²SCAN", "program": "The DFT code and BoltzTraP2 26.3.1", "known_error": "In our tests on 28 metals, its plasma frequencies missed the measured ones by 13% in the median and were mostly too high, most of all in the magnets Fe and FeSn, at 1.7 and 2.6 times the measured."}, "notes": ["BoltzTraP2 interpolated the bands from 5543 irreducible k-points. The sums over the Fermi surface are at 300 K, without spin–orbit coupling. The plasma frequency is Drude's, unscreened. All electrons are taken to have one mean free path λ, which isn't calculated. Correlations that make electrons heavier are left out.", "These are the figures of the magnetic order that is given, and can change much with that order.", "The remaining notes are on the crystal's structure and ground state.", "r²SCAN can give a metal moments that are too large, or that the real one lacks, and can choose the wrong order."], "caution": "The crystal's structure or ground state is in some doubt; see the notes after the results.", "values": {"plasma_frequency_eV": 3.62, "rms_fermi_velocity_1e5_m_per_s": 3.22, "resistivity_times_mean_free_path_1e-16_ohm_m2": 13.0, "lowest_plasma_frequency_eV": 2.71, "highest_plasma_frequency_eV": 4.38, "resistivity_times_mean_free_path_along_best_axis_1e-16_ohm_m2": 9.14, "resistivity_times_mean_free_path_along_worst_axis_1e-16_ohm_m2": 22.2}, "structure": {"cell": {"a": 2.875, "b": 3.903, "c": 14.407}, "sites": [["Ti", "1a", 0, 0, 0], ["Ti", "2q", 0, 0, 0.1954], ["Ti", "2q", 0, 0, 0.3873], ["Pd", "2t", 0.5, 0.5, 0.0973], ["Pd", "2t", 0.5, 0.5, 0.2935], ["In", "1h", 0.5, 0.5, 0.5]], "relaxed_in": "r²SCAN", "starting_structure": "a calculated one from the Alexandria database"}, "ground_state": {"method": "r²SCAN", "program": "dft", "energy_above_hull_meV_per_atom": 52, "magnetic_order": "antiferromagnetic", "kind_of_order_is_decided_in_this_method": false}, "notes_on_the_results": {"notes": ["The plasma frequency is 4.38 eV along b, 3.57 along a and 2.71 along c, with a root mean square of 3.62. On their own k-mesh, these sums have 0.78 states per eV and atom at the Fermi level.", "The resistivity times λ is 9.14 × 10⁻¹⁶ Ω m² along b, 13.0 along a and 22.2 along c, with a harmonic mean of 13.0.", "The remaining notes are on the crystal's structure and ground state.", "The magnetic order is undecided, since the lowest states are too close to rank with confidence."]}, "run_times": {"this_property": ["r²SCAN single point with band energies, 43 runs (20 atoms, 280 k-points, spin-polarised): from 45 s (bands at 55 k-points) to 4.7 min (bands at 292 k-points) on 16 vCPUs, summing to 72 min.", "BoltzTraP2, band interpolation and Boltzmann transport, 5 runs (20 atoms, 36 bands): from 4 s (55 irreducible k-points) to 30 s (2,091 irreducible k-points) on 4 vCPUs (Intel Xeon), summing to 54 s.", "BoltzTraP2, band interpolation and Boltzmann transport (20 atoms, 36 bands, 5,543 irreducible k-points): 2.1 min on 32 vCPUs (AMD EPYC).", "Together these used 20 vCPU-hours."]}}